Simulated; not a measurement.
{"formula": "Ag2CdGeS4", "space_group": "Pmn2_1", "property": "barrier to an ion's migration", "of": {"ion": "Ag", "charge": 1, "mechanism": "vacancy", "path": "the easiest"}, "method": {"name": "HSE06 in a supercell, on paths from nudged elastic bands in the learned potential PET-MAD", "program": "The DFT code, with UPET 0.3.1 and ASE 3.30 for the paths", "known_error": "In our tests on 21 barriers of charged defects in insulators, nearly all of them vacancies, HSE06 missed the measured one by 0.16 eV on average and was too low in 17, where r²SCAN missed by 0.13 eV."}, "notes": ["The barrier is the least energy, above the lowest form of one isolated vacancy, at which the hops that were found join into an endless path. The energy to make the vacancy, its binding to other defects, and zero-point motion are left out.", "The supercell has 64 atoms and repeats every 12.5 Å, with the crystal's lattice held. The vacancy is made by removing Ag⁺, against a uniform background charge, so no polaron goes with it. The lattice is r²SCAN's, and HSE06's own could give another barrier. The potential has no notion of charge, so its own energies may be those of another charge.", "The potential's own values and the size corrections come from structures that the learned potential PET-MAD relaxed and DFT didn't. The potential was trained on r²SCAN, and has no notion of charge.", "Each energy has its own size correction, for the strain between the defect and its periodic copies, which the potential finds in a cell of 256 atoms.", "HSE06 samples the supercell's whole zone with one special k-point.", "Fixed settings of the search for hops, unless a run says otherwise: BFGS relaxes the defect's forms to 0.015 eV/Å or for 150 steps, whichever comes first. A band starts with 5 to 9 images between its ends, and has springs of 1 eV/Å² and the improved tangent. FIRE moves it to 0.3 eV/Å or for 25 steps, and then, with its top image climbing and looser limits for the others, to 0.04 eV/Å or for 80 steps. A band that passes a resting place is split there. A top image that hasn't settled is then moved on its own, by BFGS. A hop is given up if its ends relax to other places, if over 0.12 eV/Å is left on its top image, or if an atom jumps over 2.2 Å between images. In a larger cell BFGS relaxes each form and saddle to 0.01 eV/Å or for 110 steps, with a saddle kept from moving along its band. Any band still running 120 minutes into the search is stopped, and so is any relaxation at 180 minutes.", "Fixed settings of DFT's correction of a hop: it takes up to 10 quasi-Newton steps, which start from the potential's force constants and move no atom over 0.2 Å. They end once the next is predicted to change the energy by under 0.02 eV, or 0.06 after the last that is allowed, and that change is added. A saddle whose first forces reach 0.15 eV/Å (rms) is also tested by a step off it, if any step is left. HSE06 takes its own such steps after the semilocal functional's, from that one's geometry and force constants wherever it has settled the cell.", "The remaining notes are on the crystal's structure and ground state.", "r²SCAN puts Cu's and Ag's filled d levels too high, so such a compound's gap is typically 0.6 to 1.1 eV too narrow, and can close."], "caution": "Some of these results are doubtful; see the notes after them.", "structure": {"cell": {"a": 7.79, "b": 7.096, "c": 6.656}, "sites": [["Ag", "4b", 0.242, 0.1725, 0], ["Cd", "2a", 0, 0.3583, 0.4812], ["Ge", "2a", 0, 0.6734, 0.9847], ["S", "2a", 0, 0.3809, 0.8657], ["S", "2a", 0, 0.68, 0.319], ["S", "4b", 0.2317, 0.8308, 0.8778]], "relaxed_in": "r²SCAN", "starting_structure": "a calculated one from the Materials Project"}, "values": {"barrier_eV": 0.58, "path_crosses_the_crystal": "along a", "hops_calculated_in_DFT": [{"between": "two Ag sites", "length_Å": 4.02, "direction": "along a", "saddle_above_the_lowest_form_eV": 0.55}, {"between": "two Ag sites", "length_Å": 3.77, "direction": "along a", "saddle_above_the_lowest_form_eV": 0.58}, {"between": "two Ag sites", "length_Å": 4.13, "saddle_above_the_lowest_form_eV": 0.58}], "neighbours_of_the_moving_ion": {"at_the_limiting_saddle": "3 S at 2.45 to 2.73 Å, 2 more S at 3.09 Å and 1 Ge at 3.14 Å", "nearest_other_atom_there": "Cd at 3.51 Å", "nearest_S_there_had_they_not_moved": "2.32 to 2.80 Å", "nearest_S_when_it_is_on_its_lattice_site": "4 at 2.52 to 2.57 Å"}, "size_correction_in_the_barrier_eV": -0.03, "by_the_learned_potential_alone": {"barrier_eV": 0.56, "energies_along_the_limiting_hop_without_size_correction_eV": [0.01, 0.09, 0.29, 0.5, 0.59, 0.5, 0.29, 0.09, 0.01], "limiting_hop_bows_by_Å": 0.7}}, "ground_state": {"method": "r²SCAN", "program": "dft", "energy_above_hull_meV_per_atom": 0, "magnetic_order": "none"}, "notes_on_the_results": {"notes": ["For comparison, r²SCAN by the DFT code puts the limiting saddle 0.54 eV above the same form of the vacancy, with the same correction for the cell's size, where HSE06 has 0.58. The semilocal functional's forces were already small for the vacancy and the saddle, which it left as the potential had relaxed them.", "On the vacancy as the potential had relaxed it, HSE06 found forces of 0.11 eV/Å (rms), and took 1 step, which moved atoms by up to 0.06 Å. On the saddle as the potential had relaxed it, HSE06 found forces of 0.11 eV/Å (rms), and took 1 step, which moved atoms by up to 0.08 Å.", "HSE06's barrier was sought only for the easiest path. In the semilocal functional, the easiest path takes 0.54 eV, and joining hops into one network in all three directions takes 1.19 eV, by a calculation that rests partly on structures which only the potential relaxed. The search tries no hop longer than 6.3 Å, and the 1.19 eV hop is nearly that long, so it may have missed a lower path.", "In the supercell the potential has 0.56 eV for the saddle that limits its own easiest path, and on the same structures, with no atom moved, a second potential, PET-OMat, has 0.55 eV.", "The search follows a limited number of forms and hops, and can miss a lower path. Of 6 candidate hops, all were followed to a saddle."]}, "run_times": {"this_property": ["HSE06 single point, 9 runs: from 12 s (16 atoms, 8 k-points) to 98 s (63 atoms, 1 k-point, charged cell) on 16 vCPUs, summing to 10 min.", "r²SCAN single point, 5 runs: from 8 s (16 atoms, 8 k-points) to 50 s (63 atoms, 1 k-point, charged cell) on 4 vCPUs (Intel Xeon), summing to 3.0 min.", "The learned potential PET-MAD, relaxations and nudged elastic bands for a vacancy's hops (63 atoms, at least 6 paths, minima and saddles relaxed again with 255 atoms): 2.0 min on 16 vCPUs (Intel Xeon).", "The learned potential PET-MAD, finite-difference Hessian to precondition DFT's steps, 4 runs (63 atoms): 48 to 62 s each on 4 vCPUs (AMD EPYC), summing to 3.7 min.", "Together these used 3.6 vCPU-hours."]}}